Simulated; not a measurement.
{"formula": "Ag3PS4", "space_group": "Pmn2_1", "property": "self-trapping of a carrier as a small polaron", "of": {"carrier": "electron"}, "method": {"name": "r²SCAN supercell at one k-point, searched from several distortions in PBEsol, with the carrier's self-interaction avoided by taking its energy from an orbital of the distorted, neutral cell and its forces from a run with a twentieth of it", "program": "VASP 6.6.1, with our DFT code for the permittivities", "known_error": "In 34 cases in oxides and halides, of which only three were free holes, it agreed with measurement on whether a carrier traps itself."}, "notes": ["A starting distortion around a single atom was calculated for Ag and P, and for no other element.", "Only a few of the crystal's bonds and sites were distorted, so a trap elsewhere isn't ruled out.", "The remaining notes are on the crystal's structure and ground state.", "r²SCAN puts Cu's and Ag's filled d levels too high, so such a compound's gap is typically 0.6 to 1.1 eV too narrow, and can close."], "values": {"trapping_energy_eV": 0.0}, "structure": {"cell": {"a": 7.64, "b": 6.902, "c": 6.518}, "sites": [["Ag", "2a", 0, 0.1469, 0], ["Ag", "4b", 0.2245, 0.3006, 0.4476], ["P", "2a", 0, 0.806, 0.4711], ["S", "2a", 0, 0.0776, 0.6022], ["S", "2a", 0, 0.8084, 0.157], ["S", "4b", 0.2202, 0.6577, 0.5694]], "relaxed_in": "r²SCAN", "starting_structure": "a measured one from the Crystallography Open Database"}, "ground_state": {"method": "r²SCAN", "program": "our DFT code", "energy_above_hull_meV_per_atom": 0, "magnetic_order": "none"}, "notes_on_the_results": {"notes": ["The supercell has 48 atoms, and its images lie 9.5 Å apart. In that cell, at one mean-value k-point, away from Γ, VASP relaxed four starting distortions with PBEsol, in which none bound the electron, and then the likeliest of them with r²SCAN. In r²SCAN, at that k-point, the undistorted cell's lowest empty orbital is 51% on S, 35% on Ag and 14% on P, counting only what lies within spheres about the atoms, which would miss much of it if it is s-like.", "No self-trapped electron was found. From the likeliest starting structure it spread too far to count as localised in both functionals, even when the forces that it exerts on the atoms were artificially increased. So the trapping energy is given as 0. A large polaron, wider than the cell, isn't ruled out."]}, "run_times": {"this_property": ["Our DFT code, r²SCAN single point (16 atoms, 36 k-points): 15 s on 4 vCPUs (AMD EPYC).", "Our DFT code, r²SCAN DFPT Γ-point phonons, permittivity and Born charges with their ground state (16 atoms, 48 k-points, further k-points of its own for the field's response): 1.9 min on 16 vCPUs (AMD EPYC).", "pydefect, finite-size charge corrections, 2 runs: 2 to 3 s each on 4 vCPUs (Intel Xeon)."]}}